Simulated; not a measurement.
{"formula": "PrIrGe2", "space_group": "Immm", "property": "orbital make-up of the electronic states", "method": {"name": "r²SCAN, with Löwdin's projections of the states", "program": "our DFT code", "known_error": "In our tests on 61 crystals, our DFT code and VASP agreed within 0.05 eV on a centre and 1 point on a share nine times in ten, but another choice of orbitals often changes a share by 10 to 60% of itself, and typically moves a centre by 0.1 eV, or by 0.3 for an early metal's d and 0.7 for a metal's p."}, "notes": ["Our DFT code projects the states on free atoms' orbitals, made orthogonal by Löwdin's method, and our own script averages over energy, so counts and shares are approximate.", "A shell's centre is the mean energy of the middle 80% of its filled states, over all its element's atoms, and its marks are the means around their 10% and 90% points. Its count includes its share of the bonds, so a formally empty shell has one too.", "Energies are from the Fermi level, and states are counted down to −12 eV, or −17 for Pr 5d, Ge 4s and Ge 4p. A shell may have gaps between its marks, so its centre is a mean and needn't be a level. Weight in a distant band can pull a mark far out, and the centre too.", "Densities of states are of both spins, and are converged to about 5%, except beside narrow peaks and in dips. Those at the Fermi level are averaged over about 0.1 eV, so beside a steep edge they take in its tail.", "The rest of the states lies in shells that aren't named, such as most elements' outer s, or in no orbital, as between the atoms. Most metals' empty p shells aren't projected on, so their neighbours' counts and shares take in part of that weight.", "The d shell of Pr is wide enough to take in part of the neighbours' states, so its weight in the filled states and at the Fermi level can be too high.", "These states are calculated without spin–orbit coupling, which would split Ir 5d.", "The remaining notes are on the crystal's structure and ground state.", "Pr is calculated as trivalent, with its 4f electrons held in the core, so their moment and levels are left out. Its PAW file is pslibrary's, regenerated with an added f projector that was set by agreement with VASP.", "The ground state's values with spin–orbit coupling are our DFT code's without it, plus the changes that VASP finds in r²SCAN, since our DFT code can't add it with our PAW files that hold 4f electrons in the core."], "structure": {"cell": {"a": 4.401, "b": 8.98, "c": 16.279}, "sites": [["Pr", "4g", 0, 0.2416, 0], ["Pr", "4i", 0, 0, 0.2069], ["Ir", "8l", 0, 0.2465, 0.3534], ["Ge", "4i", 0, 0, 0.4216], ["Ge", "4j", 0.5, 0, 0.0773], ["Ge", "8l", 0, 0.3444, 0.1989]], "relaxed_in": "r²SCAN", "starting_structure": "a calculated one from the Materials Project"}, "values": {"filled_shells": {"Pr 5d": {"electrons_per_atom": 2.2, "centre_eV": -2.69, "lower_mark_eV": -8.2, "upper_mark_eV": -0.5}, "Ir 5d": {"electrons_per_atom": 8.0, "centre_eV": -2.87, "lower_mark_eV": -4.9, "upper_mark_eV": -1.1}, "Ge 4s": {"electrons_per_atom": 1.4, "centre_eV": -8.74, "lower_mark_eV": -10.5, "upper_mark_eV": -3.9}, "Ge 4p": {"electrons_per_atom": 2.7, "centre_eV": -3.11, "lower_mark_eV": -6.4, "upper_mark_eV": -0.7}}, "states_at_the_fermi_level_per_eV_per_atom": 0.36, "mean_states_per_eV_per_atom_in_ranges_from_the_fermi_level": {"−1.5 to 0 eV": 0.61, "−0.3 to 0 eV": 0.4, "0 to 0.3 eV": 0.29, "0 to 1.5 eV": 0.29}, "shares_at_the_fermi_level_percent": {"Ge 4p": 33, "Pr 5d": 31, "Ir 5d": 27, "Ge 4s": 3, "the rest": 6}, "states_at_the_fermi_level_per_eV_per_atom_of_its_element": {"Pr 5d": 0.45, "Ir 5d": 0.38, "Ge 4s": 0.023, "Ge 4p": 0.23}}, "ground_state": {"method": "r²SCAN", "program": "our DFT code", "energy_above_hull_meV_per_atom": 5, "magnetic_order_without_4f_moments": "none"}, "notes_on_the_results": {"notes": ["Within 1.5 eV of the Fermi level the density of states, per eV and atom and averaged over about 0.1 eV, is highest (0.87) at −0.70 eV. Within 1.5 eV of the Fermi level it is lowest (0.22) at +1.30 eV.", "The remaining notes are on the crystal's structure and ground state.", "The crystal lies 5 meV per atom above another structure of this formula, one built by analogy with a form of PrCoGe₂, in space group Cmcm."]}, "run_times": {"this_property": ["Our DFT code, r²SCAN single point with density of states (16 atoms, 9×9×9 k-mesh, 16×16×16 k-mesh for the density of states): 2.4 min on 16 vCPUs (AMD EPYC)."]}}